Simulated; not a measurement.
{"formula": "NaSr3FeO6", "space_group": "R-3c", "property": "altermagnetism and spin splitting", "method": {"name": "r²SCAN+U (U = 2.5 eV on Fe)", "program": "dft", "known_error": "Its classing of a given order agreed with a second analysis for all 137 antiferromagnets in our tests, and r²SCAN overstated the largest splitting by 40% in the one metal that we set against photoemission (Yang et al., arXiv:2405.12575)."}, "notes": ["The remaining notes are on the crystal's structure and ground state.", "In our tests on oxides, the gap in r²SCAN with a U missed measured ones by 0.5 eV on average, and was about as often too wide as too narrow.", "r²SCAN+U can choose the wrong magnetic order, or give one to a crystal that really has none."], "structure": {"cell": {"a": 9.488, "c": 11.412}, "sites": [["Na", "6a", 0, 0, 0.25], ["Sr", "18e", 0.3599, 0, 0.25], ["Fe", "6b", 0, 0, 0], ["O", "36f", 0.0202, 0.1721, 0.4034]], "relaxed_in": "r²SCAN+U (U = 2.5 eV on Fe)", "starting_structure": "a guess, made by putting other elements into another crystal's structure, and relaxing or resizing it with learned potentials"}, "values": {"is_altermagnet": true, "largest_spin_moment_within_a_sphere_μB": 2.8, "wave_type": "g", "mean_splitting_in_the_top_1_eV_of_filled_states_eV": 0.013, "mean_splitting_in_the_bottom_1_eV_of_empty_states_eV": 0.004, "largest_splitting_in_those_filled_states_eV": 0.106, "is_clearly_below_other_sorts_of_order": true, "best_other_order_less_best_altermagnet_meV_per_magnetic_atom": 2.0}, "ground_state": {"method": "r²SCAN+U", "program": "dft", "energy_above_hull_meV_per_atom": 0, "magnetic_order": "antiferromagnetic"}, "notes_on_the_results": {"notes": ["In the calculated order, spins are opposed in all of the Fe–Fe pairs at 5.71 Å and in all at 5.80 Å. The real crystal's pattern can be another.", "It is an altermagnet, of g-wave type. No translation or inversion takes one spin's atoms to the other's, but a twofold rotation does. So the two spins' bands are split, with a sign that changes across four surfaces through Γ. Of the orders that were searched, the best that isn't an altermagnet lies 2 meV per Fe higher. That compares the best order of each sort on the structure and k-points of the search's rougher runs, and so leaves out what each gains by relaxing. An order that alternates from cell to cell is no altermagnet. For each of the 3 distinct ways to double the cell, the one that is most like this order was also run, with no atom moved from this order's own relaxed structure. The lowest of those, which alternates across the (101) planes, lies 2 meV per Fe higher. The energy that is given for the best other order counts the lowest of the doubled cells too.", "The splittings leave out spin–orbit coupling, and are between each band and the same band of the other spin at its k-point. A mean splitting is over a mesh of 251 k-points that is skewed to keep off the planes where symmetry allows no splitting. The largest splitting found in the top 1 eV of the filled states is 0.11 eV, between −0.27 and −0.16 eV from the valence top, at a point near k = (0.32, 0.13, 0.67). Bands are paired in order of energy, which understates a splitting where they cross. Here k is in the reciprocal axes of the conventional cell."]}, "run_times": {"this_property": ["r²SCAN+U single point with band energies (22 atoms, 128 k-points, bands at 125 k-points, spin-polarised): 31 s on 16 vCPUs (AMD EPYC).", "r²SCAN+U single point, 4 runs (spin-polarised): from 18 s (22 atoms, 128 k-points) to 75 s (44 atoms, 64 k-points) on 16 vCPUs (Intel Xeon), summing to 2.8 min.", "Together these used 53 vCPU-minutes."]}}